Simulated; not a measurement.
{"material": "amorphous Al₀.₆Nb₀.₄O₁.₉ on GaAs", "family": "amorphous insulators on silicon, germanium and other cubic channels", "design": {"channel": "GaAs", "host": "Al", "guest": "Nb", "share": 0.4, "nitrogen": 0}, "what": "one periodic stack of amorphous Al₀.₆Nb₀.₄O₁.₉ and GaAs(001), with two interfaces", "formula": "Al29Ga48Nb19As40O103", "method": "A stack is periodic, with two abrupt interfaces on GaAs(001), and has no native oxide, interlayer, hydrogen or fixed charge. Both of the channel's faces end in Ga. The insulator has just enough extra anions to take the electrons of the faces' cut bonds. The insulator was melted and quenched between the faces by the learned potential PET-MAD, with every mass set to 25 u, under restraints that keep the channel whole, its back bonds free of anions, the anions apart and the film unpolarised. Then r²SCAN relaxed it for up to about eight steps at one k-point, with the channel's inner planes held, and lined up the two sides by the potentials at their atoms. The insulator's edges are medians over 6 cells of the glass alone, which PET-MAD quenched and r²SCAN relaxed. They are from PBE0 with 1/ε∞ of exact exchange, in one snapshot of PET-MAD's zero-point and 300 K vibrations. The channel's edges are HSE06's at r²SCAN's lattice, with the valence edge raised as spin–orbit coupling raises r²SCAN's. The code is our DFT code, but for the channel's lattice and spin–orbit shift and the glass's ε∞, which are VASP's.", "check_against_measurements": {"summary": "This method failed its check, against internal photoemission from one group on 12 channels and photoemission from seven groups on silicon. Between channels, a change in the insulator's conduction edge over the channel's valence edge was 0.68 eV off (root mean square), where 0.5 was allowed and predicting no change gives 0.70. A change of insulator was 0.69 eV off for electrons, against 0.64, and 0.87 for holes, against 0.92. Without silica, both were about twice as far off as predicting no change. Against internal photoemission, the conduction edges of insulators other than silica lay 0.5 eV too low on silicon, on average, and 0.5 eV too high on germanium. Barriers for holes were 0.7 eV too high on average, and Al₂O₃'s and HfO₂'s on silicon 0.9 to 2.3 eV too high. Nine of the alloy channels weren't compared, SiGe among them. The channel's gap, which the barrier for electrons subtracts, is unchecked, as are the density, the permittivity and the bonds.", "properties": {}}, "caveats": ["The potential feels no long-range field, and it sets where the ions near the interface end up, and so the interface's dipole. Melting eight pairs again in r²SCAN moved their mean barriers by up to 0.7 eV, and the standard errors leave that out.", "A stack has a gap if r²SCAN gives it over 0.3 eV at its one k-point. The others are averaged in, and the mean is unsound if they are the majority.", "By our own rule, a cell is partly crystallised if its cations' strongest Bragg peak is over half a perfect crystal's. Glassy ones have 0.15 to 0.4 of it, and some lie between.", "The hybrid's gaps of these glasses can miss those of real films by about 2 eV either way. Silica's is 9.9 eV against a measured 8.9 (Afanas'ev and Stesmans, 2000)."], "against_photoemission": "This very pair wasn't compared. In the check's Al₂O₃ on GaAs, the insulator's conduction edge over the channel's valence edge is 0.12 eV below one group's measured value, and the barrier for holes is 1.19 eV above what follows from that group's gap of the insulator. This design may miss by another amount.", "this_stack": {"electron_barrier_ev": 1.561, "hole_barrier_ev": 3.493, "r2scan_gap_at_one_k_point_ev": 1.726}, "mean_of_all_stacks": {"electron_barrier_ev": 1.296, "hole_barrier_ev": 3.758, "percent_with_a_gap": 100.0}, "partly_crystallised": false, "strongest_bragg_peak_of_the_cations": 0.279, "mean_atom_of_the_channel_faces": {"bonds_to_insulator_anions": 1.938, "bonds_to_insulator_cations": 0.125, "bonds_along_the_face": 0.0, "share_with_under_four_bonds": 0.062}, "largest_force_left_ev_angstrom": 0.101, "quench_ps": 14.1, "structure_from_learned_potential": {"lattice_angstrom": [[11.336, 0.0, 0.0], [0.0, 11.336, 0.0], [0.0, 0.0, 31.979]], "sites_fractional": [["Ga", 0.0228, 0.0086, 0.4394], ["Ga", 0.2243, 0.2394, 0.4411], ["Ga", 0.0491, 0.5483, 0.4386], ["Ga", 0.259, 0.7501, 0.4358], ["Ga", 0.4722, 0.977, 0.4401], ["Ga", 0.7294, 0.2159, 0.4345], ["Ga", 0.5164, 0.5536, 0.4522], ["Ga", 0.807, 0.7881, 0.4466], ["As", 0.1293, 0.3845, 0.3976], ["As", 0.3744, 0.1306, 0.3993], ["As", 0.1354, 0.8808, 0.3944], ["As", 0.3923, 0.63, 0.3958], ["As", 0.6268, 0.3887, 0.4064], ["As", 0.8878, 0.1267, 0.3966], ["As", 0.6376, 0.8785, 0.4038], ["As", 0.887, 0.6372, 0.3995], ["Ga", 0.005, 0.2578, 0.3534], ["Ga", 0.2564, 0.007, 0.3526], ["Ga", 0.0053, 0.7573, 0.3529], ["Ga", 0.2602, 0.5041, 0.3543], ["Ga", 0.5054, 0.2593, 0.3569], ["Ga", 0.7524, 0.0026, 0.3549], ["Ga", 0.5129, 0.7573, 0.3545], ["Ga", 0.7534, 0.5018, 0.3571], ["As", 0.125, 0.125, 0.3102], ["As", 0.375, 0.375, 0.3102], ["As", 0.125, 0.625, 0.3102], ["As", 0.375, 0.875, 0.3102], ["As", 0.625, 0.125, 0.3102], ["As", 0.875, 0.375, 0.3102], ["As", 0.625, 0.625, 0.3102], ["As", 0.875, 0.875, 0.3102], ["Ga", 0.0, 0.0, 0.2659], ["Ga", 0.25, 0.25, 0.2659], ["Ga", 0.0, 0.5, 0.2659], ["Ga", 0.25, 0.75, 0.2659], ["Ga", 0.5, 0.0, 0.2659], ["Ga", 0.75, 0.25, 0.2659], ["Ga", 0.5, 0.5, 0.2659], ["Ga", 0.75, 0.75, 0.2659], ["As", 0.125, 0.375, 0.2216], ["As", 0.375, 0.125, 0.2216], ["As", 0.125, 0.875, 0.2216], ["As", 0.375, 0.625, 0.2216], ["As", 0.625, 0.375, 0.2216], ["As", 0.875, 0.125, 0.2216], ["As", 0.625, 0.875, 0.2216], ["As", 0.875, 0.625, 0.2216], ["Ga", 0.0, 0.25, 0.1772], ["Ga", 0.25, 0.0, 0.1772], ["Ga", 0.0, 0.75, 0.1772], ["Ga", 0.25, 0.5, 0.1772], ["Ga", 0.5, 0.25, 0.1772], ["Ga", 0.75, 0.0, 0.1772], ["Ga", 0.5, 0.75, 0.1772], ["Ga", 0.75, 0.5, 0.1772], ["As", 0.125, 0.125, 0.1329], ["As", 0.375, 0.375, 0.1329], ["As", 0.125, 0.625, 0.1329], ["As", 0.375, 0.875, 0.1329], ["As", 0.625, 0.125, 0.1329], ["As", 0.875, 0.375, 0.1329], ["As", 0.625, 0.625, 0.1329], ["As", 0.875, 0.875, 0.1329], ["Ga", 0.9964, 0.0056, 0.0868], ["Ga", 0.2471, 0.2479, 0.0885], ["Ga", 0.0095, 0.4924, 0.0878], ["Ga", 0.2453, 0.7485, 0.0874], ["Ga", 0.5027, 0.9987, 0.0884], ["Ga", 0.7529, 0.2504, 0.0895], ["Ga", 0.503, 0.5026, 0.0884], ["Ga", 0.7492, 0.7523, 0.0867], ["As", 0.1324, 0.3692, 0.0404], ["As", 0.3693, 0.1191, 0.0466], ["As", 0.1117, 0.8715, 0.0433], ["As", 0.3813, 0.6269, 0.0444], ["As", 0.6314, 0.374, 0.0449], ["As", 0.8759, 0.1429, 0.0402], ["As", 0.6283, 0.8851, 0.0402], ["As", 0.8751, 0.6112, 0.0458], ["Ga", 0.9932, 0.2727, 0.9888], ["Ga", 0.2707, 0.9642, 0.0034], ["Ga", 0.9668, 0.7527, 0.0003], ["Ga", 0.2847, 0.4806, 0.0002], ["Ga", 0.4896, 0.2557, 0.0071], ["Ga", 0.7119, 0.0572, 0.9994], ["Ga", 0.4797, 0.7722, 0.9991], ["Ga", 0.7775, 0.4691, 0.9985], ["O", 0.2072, 0.5427, 0.9576], ["O", 0.2286, 0.7372, 0.5903], ["O", 0.8065, 0.3741, 0.8844], ["O", 0.2156, 0.8724, 0.8132], ["O", 0.4014, 0.3702, 0.9763], ["O", 0.408, 0.743, 0.7372], ["O", 0.9185, 0.4948, 0.7298], ["O", 0.9004, 0.3978, 0.9665], ["O", 0.7038, 0.5297, 0.9518], ["O", 0.4338, 0.3749, 0.5647], ["Nb", 0.824, 0.2483, 0.8209], ["Al", 0.5386, 0.1599, 0.9206], ["O", 0.3617, 0.3233, 0.7535], ["O", 0.5988, 0.6621, 0.7934], ["Nb", 0.1974, 0.1525, 0.9192], ["O", 0.8161, 0.7683, 0.9705], ["O", 0.6784, 0.0995, 0.4662], ["O", 0.118, 0.1242, 0.464], ["Al", 0.9273, 0.5037, 0.7843], ["Al", 0.0818, 0.1719, 0.6919], ["Al", 0.436, 0.5706, 0.8578], ["O", 0.9399, 0.2246, 0.7042], ["O", 0.7991, 0.159, 0.7736], ["O", 0.2508, 0.2854, 0.4963], ["O", 0.6363, 0.4761, 0.6157], ["O", 0.4295, 0.9595, 0.874], ["O", 0.3405, 0.1116, 0.7946], ["O", 0.9364, 0.8961, 0.47], ["Al", 0.5137, 0.0944, 0.664], ["O", 0.3278, 0.0031, 0.723], ["O", 0.7757, 0.7982, 0.7623], ["Al", 0.5629, 0.8734, 0.5869], ["Al", 0.3688, 0.9217, 0.5143], ["O", 0.0335, 0.7087, 0.537], ["O", 0.9339, 0.7481, 0.6997], ["Al", 0.4529, 0.725, 0.7931], ["O", 0.9051, 0.7502, 0.834], ["O", 0.5863, 0.1498, 0.9739], ["O", 0.8024, 0.6055, 0.6377], ["Nb", 0.7214, 0.15, 0.6079], ["O", 0.5494, 0.7082, 0.9518], ["O", 0.4871, 0.7802, 0.6279], ["O", 0.644, 0.903, 0.5346], ["O", 0.2084, 0.0388, 0.9582], ["O", 0.9777, 0.4927, 0.4871], ["O", 0.6746, 0.8924, 0.8341], ["Al", 0.0122, 0.0372, 0.5985], ["Nb", 0.0742, 0.7588, 0.8059], ["O", 0.9345, 0.3546, 0.8022], ["O", 0.5977, 0.6637, 0.4806], ["Al", 0.0828, 0.7971, 0.5913], ["O", 0.8222, 0.9849, 0.7122], ["O", 0.4064, 0.5559, 0.6212], ["O", 0.0523, 0.7545, 0.9517], ["O", 0.454, 0.7267, 0.8552], ["O", 0.0401, 0.6002, 0.7971], ["O", 0.2596, 0.812, 0.6754], ["O", 0.5881, 0.0047, 0.6181], ["O", 0.673, 0.1417, 0.5525], ["O", 0.789, 0.5578, 0.8032], ["Nb", 0.334, 0.4419, 0.527], ["Al", 0.3915, 0.3443, 0.9204], ["O", 0.1682, 0.4681, 0.5469], ["O", 0.9184, 0.4357, 0.6546], ["O", 0.4268, 0.8485, 0.5566], ["Nb", 0.75, 0.7375, 0.8136], ["O", 0.7185, 0.824, 0.6517], ["O", 0.2017, 0.0729, 0.8673], ["O", 0.1775, 0.7211, 0.7557], ["O", 0.4498, 0.8878, 0.7925], ["O", 0.5742, 0.5001, 0.8533], ["O", 0.1176, 0.9305, 0.6221], ["O", 0.682, 0.7049, 0.8764], ["O", 0.5475, 0.9548, 0.7002], ["Nb", 0.3142, 0.9888, 0.8307], ["O", 0.3194, 0.5139, 0.7203], ["Nb", 0.6453, 0.6775, 0.6427], ["Al", 0.8748, 0.3707, 0.702], ["Al", 0.8044, 0.4552, 0.6148], ["O", 0.043, 0.1329, 0.5545], ["O", 0.8066, 0.7498, 0.5047], ["Al", 0.6931, 0.9519, 0.6797], ["O", 0.8994, 0.8937, 0.8964], ["O", 0.414, 0.4462, 0.4763], ["O", 0.2215, 0.2281, 0.7085], ["Al", 0.5762, 0.3225, 0.7211], ["Nb", 0.2224, 0.9717, 0.6719], ["O", 0.5957, 0.6279, 0.6902], ["Nb", 0.9788, 0.7466, 0.9009], ["O", 0.3845, 0.1768, 0.9209], ["Nb", 0.4943, 0.3944, 0.624], ["O", 0.8057, 0.0688, 0.9506], ["O", 0.694, 0.1127, 0.6729], ["O", 0.7779, 0.2995, 0.6093], ["O", 0.0959, 0.0187, 0.704], ["Nb", 0.3824, 0.693, 0.5899], ["O", 0.7318, 0.3078, 0.7131], ["O", 0.276, 0.1905, 0.5714], ["O", 0.8626, 0.1261, 0.8605], ["O", 0.0518, 0.4727, 0.8912], ["O", 0.3778, 0.8751, 0.9779], ["O", 0.4908, 0.1834, 0.7134], ["Al", 0.8937, 0.8627, 0.7344], ["Al", 0.3221, 0.3623, 0.698], ["O", 0.3755, 0.6007, 0.5376], ["O", 0.3617, 0.8571, 0.4633], ["Nb", 0.1832, 0.1417, 0.5276], ["Al", 0.3471, 0.1635, 0.7421], ["Al", 0.6574, 0.7436, 0.5227], ["O", 0.1102, 0.7428, 0.8665], ["O", 0.2323, 0.9861, 0.5233], ["Al", 0.6551, 0.3837, 0.8765], ["O", 0.4734, 0.0289, 0.4966], ["O", 0.679, 0.3309, 0.822], ["Al", 0.6234, 0.0476, 0.5139], ["Al", 0.6412, 0.5042, 0.8016], ["O", 0.001, 0.8718, 0.7732], ["O", 0.4854, 0.3972, 0.6843], ["O", 0.895, 0.4868, 0.5697], ["O", 0.8769, 0.615, 0.9094], ["O", 0.9822, 0.9032, 0.5648], ["Nb", 0.2551, 0.6724, 0.7114], ["Nb", 0.0203, 0.5404, 0.5395], ["O", 0.5599, 0.4358, 0.7611], ["O", 0.0496, 0.2045, 0.94], ["O", 0.659, 0.89, 0.9202], ["O", 0.6331, 0.0907, 0.8856], ["O", 0.1295, 0.5946, 0.6829], ["Al", 0.264, 0.1998, 0.6254], ["O", 0.8648, 0.069, 0.6127], ["O", 0.5477, 0.3155, 0.907], ["O", 0.0128, 0.6832, 0.6196], ["Al", 0.1915, 0.4722, 0.9108], ["O", 0.3849, 0.5743, 0.8037], ["Al", 0.9379, 0.8262, 0.5206], ["Al", 0.442, 0.9004, 0.7361], ["Al", 0.4054, 0.4665, 0.7649], ["O", 0.2337, 0.3216, 0.9144], ["Nb", 0.9632, 0.6151, 0.6689], ["Nb", 0.5616, 0.8562, 0.8743], ["Nb", 0.7841, 0.0195, 0.898], ["Al", 0.7994, 0.1472, 0.7171], ["O", 0.3112, 0.3373, 0.6428], ["O", 0.619, 0.7129, 0.5742], ["O", 0.3501, 0.4844, 0.8906], ["O", 0.3483, 0.0768, 0.6467], ["O", 0.1631, 0.6423, 0.4604], ["O", 0.1163, 0.1506, 0.6376], ["Al", 0.9125, 0.4566, 0.9121], ["O", 0.5416, 0.2317, 0.6281], ["Nb", 0.707, 0.6897, 0.9361]]}, "structure_after_r2scan": {"lattice_angstrom": [[11.336, 0.0, 0.0], [0.0, 11.336, 0.0], [0.0, 0.0, 31.979]], "sites_fractional": [["Ga", 0.0107, 0.9954, 0.4385], ["Ga", 0.2143, 0.227, 0.4408], ["Ga", 0.0384, 0.5393, 0.4384], ["Ga", 0.2485, 0.7357, 0.4357], ["Ga", 0.4583, 0.9653, 0.4403], ["Ga", 0.7193, 0.2053, 0.4362], ["Ga", 0.5044, 0.5304, 0.4503], ["Ga", 0.7966, 0.7808, 0.4453], ["As", 0.1238, 0.3774, 0.3981], ["As", 0.368, 0.1237, 0.4], ["As", 0.1299, 0.8723, 0.3947], ["As", 0.385, 0.6206, 0.3955], ["As", 0.6225, 0.3787, 0.4063], ["As", 0.8794, 0.1214, 0.3974], ["As", 0.6285, 0.8723, 0.4042], ["As", 0.8808, 0.6326, 0.3988], ["Ga", 0.9998, 0.2524, 0.3536], ["Ga", 0.251, 0.0016, 0.3527], ["Ga", 0.0005, 0.752, 0.3524], ["Ga", 0.2537, 0.4982, 0.3539], ["Ga", 0.5007, 0.2534, 0.3568], ["Ga", 0.7466, 0.9973, 0.3549], ["Ga", 0.5065, 0.7512, 0.3546], ["Ga", 0.7493, 0.4976, 0.3569], ["As", 0.125, 0.125, 0.3102], ["As", 0.375, 0.375, 0.3102], ["As", 0.125, 0.625, 0.3102], ["As", 0.375, 0.875, 0.3102], ["As", 0.625, 0.125, 0.3102], ["As", 0.875, 0.375, 0.3102], ["As", 0.625, 0.625, 0.3102], ["As", 0.875, 0.875, 0.3102], ["Ga", 0.0, 0.0, 0.2659], ["Ga", 0.25, 0.25, 0.2659], ["Ga", 0.0, 0.5, 0.2659], ["Ga", 0.25, 0.75, 0.2659], ["Ga", 0.5, 0.0, 0.2659], ["Ga", 0.75, 0.25, 0.2659], ["Ga", 0.5, 0.5, 0.2659], ["Ga", 0.75, 0.75, 0.2659], ["As", 0.125, 0.375, 0.2216], ["As", 0.375, 0.125, 0.2216], ["As", 0.125, 0.875, 0.2216], ["As", 0.375, 0.625, 0.2216], ["As", 0.625, 0.375, 0.2216], ["As", 0.875, 0.125, 0.2216], ["As", 0.625, 0.875, 0.2216], ["As", 0.875, 0.625, 0.2216], ["Ga", 0.0, 0.25, 0.1772], ["Ga", 0.25, 0.0, 0.1772], ["Ga", 0.0, 0.75, 0.1772], ["Ga", 0.25, 0.5, 0.1772], ["Ga", 0.5, 0.25, 0.1772], ["Ga", 0.75, 0.0, 0.1772], ["Ga", 0.5, 0.75, 0.1772], ["Ga", 0.75, 0.5, 0.1772], ["As", 0.125, 0.125, 0.1329], ["As", 0.375, 0.375, 0.1329], ["As", 0.125, 0.625, 0.1329], ["As", 0.375, 0.875, 0.1329], ["As", 0.625, 0.125, 0.1329], ["As", 0.875, 0.375, 0.1329], ["As", 0.625, 0.625, 0.1329], ["As", 0.875, 0.875, 0.1329], ["Ga", 0.9954, 0.0053, 0.087], ["Ga", 0.2433, 0.2508, 0.089], ["Ga", 0.0088, 0.4926, 0.0884], ["Ga", 0.2453, 0.7486, 0.0876], ["Ga", 0.5028, 0.9969, 0.0884], ["Ga", 0.7514, 0.2503, 0.0902], ["Ga", 0.5005, 0.505, 0.0888], ["Ga", 0.7474, 0.7537, 0.0866], ["As", 0.1234, 0.3665, 0.0402], ["As", 0.3681, 0.1212, 0.0494], ["As", 0.11, 0.8698, 0.0439], ["As", 0.3785, 0.6277, 0.0433], ["As", 0.6263, 0.3738, 0.0476], ["As", 0.8692, 0.139, 0.0407], ["As", 0.6209, 0.8794, 0.0383], ["As", 0.8772, 0.6159, 0.0478], ["Ga", 0.9733, 0.2728, 0.9892], ["Ga", 0.2667, 0.9728, 0.007], ["Ga", 0.9639, 0.7557, 0.0002], ["Ga", 0.2761, 0.4792, 0.0022], ["Ga", 0.4842, 0.2583, 0.0093], ["Ga", 0.7021, 0.0551, 0.0003], ["Ga", 0.4659, 0.7726, 0.9946], ["Ga", 0.7667, 0.4798, 0.0044], ["O", 0.2033, 0.5491, 0.9599], ["O", 0.2014, 0.7135, 0.5933], ["O", 0.7764, 0.3867, 0.8889], ["O", 0.1681, 0.8805, 0.8145], ["O", 0.3925, 0.3695, 0.9793], ["O", 0.3842, 0.728, 0.7359], ["O", 0.8814, 0.4736, 0.728], ["O", 0.8789, 0.4021, 0.9697], ["O", 0.6695, 0.5658, 0.9696], ["O", 0.4059, 0.3557, 0.5639], ["Nb", 0.795, 0.2113, 0.8155], ["Al", 0.521, 0.1581, 0.9238], ["O", 0.3233, 0.3105, 0.7532], ["O", 0.5659, 0.6581, 0.7929], ["Nb", 0.1763, 0.1527, 0.9234], ["O", 0.8121, 0.7772, 0.9743], ["O", 0.6639, 0.0886, 0.4669], ["O", 0.1076, 0.1102, 0.4633], ["Al", 0.888, 0.485, 0.7825], ["Al", 0.0509, 0.1553, 0.6897], ["Al", 0.4106, 0.5474, 0.8553], ["O", 0.9074, 0.2014, 0.702], ["O", 0.7667, 0.1214, 0.769], ["O", 0.2343, 0.2675, 0.497], ["O", 0.6099, 0.4453, 0.6149], ["O", 0.4011, 0.9331, 0.8765], ["O", 0.3071, 0.1019, 0.7965], ["O", 0.9245, 0.8833, 0.47], ["Al", 0.4808, 0.0853, 0.6694], ["O", 0.2946, 0.992, 0.7241], ["O", 0.7382, 0.8044, 0.7686], ["Al", 0.5501, 0.8404, 0.5835], ["Al", 0.3536, 0.9031, 0.5137], ["O", 0.0117, 0.6882, 0.5393], ["O", 0.8832, 0.7169, 0.7025], ["Al", 0.4186, 0.7138, 0.7929], ["O", 0.8761, 0.7372, 0.8356], ["O", 0.5755, 0.1491, 0.9766], ["O", 0.7705, 0.5771, 0.6383], ["Nb", 0.6996, 0.1232, 0.6081], ["O", 0.5172, 0.7246, 0.9406], ["O", 0.4665, 0.754, 0.6258], ["O", 0.6214, 0.8792, 0.5301], ["O", 0.1864, 0.0563, 0.9676], ["O", 0.957, 0.4804, 0.4851], ["O", 0.6247, 0.8653, 0.8406], ["Al", 0.9912, 0.0175, 0.5973], ["Nb", 0.04, 0.7407, 0.8035], ["O", 0.8929, 0.3349, 0.7996], ["O", 0.5812, 0.6371, 0.4811], ["Al", 0.0555, 0.7752, 0.5923], ["O", 0.7874, 0.96, 0.7049], ["O", 0.3915, 0.5363, 0.6201], ["O", 0.0437, 0.7482, 0.9502], ["O", 0.4229, 0.7034, 0.8555], ["O", 0.0005, 0.5838, 0.7942], ["O", 0.2292, 0.7977, 0.6782], ["O", 0.5979, 0.9588, 0.6169], ["O", 0.6502, 0.1162, 0.5533], ["O", 0.7542, 0.5468, 0.8015], ["Nb", 0.3103, 0.4209, 0.5242], ["Al", 0.3725, 0.3383, 0.9239], ["O", 0.1436, 0.4472, 0.5455], ["O", 0.8948, 0.4116, 0.6537], ["O", 0.406, 0.825, 0.5564], ["Nb", 0.7161, 0.7309, 0.8182], ["O", 0.6788, 0.7777, 0.6628], ["O", 0.1877, 0.065, 0.8732], ["O", 0.1687, 0.6996, 0.7632], ["O", 0.4042, 0.8743, 0.7922], ["O", 0.548, 0.4765, 0.8477], ["O", 0.0944, 0.9107, 0.6219], ["O", 0.662, 0.683, 0.88], ["O", 0.5093, 0.9408, 0.6973], ["Nb", 0.2837, 0.9765, 0.8318], ["O", 0.2943, 0.4989, 0.7174], ["Nb", 0.6054, 0.6414, 0.6446], ["Al", 0.8434, 0.3473, 0.7003], ["Al", 0.7801, 0.4303, 0.6136], ["O", 0.0243, 0.11, 0.5529], ["O", 0.7931, 0.7325, 0.5023], ["Al", 0.653, 0.9257, 0.6721], ["O", 0.8859, 0.8802, 0.8977], ["O", 0.396, 0.4291, 0.4752], ["O", 0.1888, 0.213, 0.7075], ["Al", 0.5485, 0.3054, 0.7211], ["Nb", 0.1931, 0.9566, 0.6719], ["O", 0.5607, 0.5815, 0.6914], ["Nb", 0.9655, 0.7354, 0.9006], ["O", 0.3659, 0.1733, 0.924], ["Nb", 0.4663, 0.3679, 0.6227], ["O", 0.7962, 0.0622, 0.9517], ["O", 0.6553, 0.0949, 0.6717], ["O", 0.7512, 0.2748, 0.6111], ["O", 0.066, 0.0035, 0.7029], ["Nb", 0.3549, 0.6717, 0.5883], ["O", 0.7016, 0.2862, 0.7125], ["O", 0.257, 0.165, 0.5705], ["O", 0.8406, 0.1045, 0.8583], ["O", 0.0312, 0.483, 0.8973], ["O", 0.3703, 0.8879, 0.978], ["O", 0.4603, 0.1685, 0.7175], ["Al", 0.8484, 0.8418, 0.7328], ["Al", 0.29, 0.3452, 0.6965], ["O", 0.3479, 0.5811, 0.5374], ["O", 0.3525, 0.8423, 0.4626], ["Nb", 0.1648, 0.1183, 0.526], ["Al", 0.3121, 0.1504, 0.7439], ["Al", 0.6445, 0.7205, 0.5205], ["O", 0.089, 0.724, 0.8631], ["O", 0.2141, 0.9623, 0.5228], ["Al", 0.6331, 0.3672, 0.8742], ["O", 0.454, 0.0159, 0.4973], ["O", 0.6523, 0.2775, 0.8281], ["Al", 0.6056, 0.0275, 0.5124], ["Al", 0.606, 0.5076, 0.7968], ["O", 0.9677, 0.8459, 0.7681], ["O", 0.4542, 0.3707, 0.6833], ["O", 0.872, 0.4634, 0.5689], ["O", 0.8512, 0.614, 0.9168], ["O", 0.9578, 0.8834, 0.5652], ["Nb", 0.2253, 0.6562, 0.7133], ["Nb", 0.9963, 0.5192, 0.5383], ["O", 0.5309, 0.4153, 0.7615], ["O", 0.0231, 0.2045, 0.9398], ["O", 0.6542, 0.8779, 0.9223], ["O", 0.6163, 0.0828, 0.8915], ["O", 0.0939, 0.5851, 0.6892], ["Al", 0.2379, 0.1807, 0.6237], ["O", 0.8458, 0.05, 0.6139], ["O", 0.5283, 0.3125, 0.9096], ["O", 0.9827, 0.6695, 0.6234], ["Al", 0.1737, 0.4721, 0.9151], ["O", 0.3581, 0.5565, 0.8019], ["Al", 0.9222, 0.8083, 0.5197], ["Al", 0.4071, 0.8862, 0.7353], ["Al", 0.3755, 0.4503, 0.7628], ["O", 0.2114, 0.3217, 0.925], ["Nb", 0.9243, 0.5929, 0.6699], ["Nb", 0.5199, 0.8224, 0.8853], ["Nb", 0.7631, 0.0068, 0.9005], ["Al", 0.7675, 0.1196, 0.7132], ["O", 0.2803, 0.3198, 0.6413], ["O", 0.6126, 0.6931, 0.5731], ["O", 0.3272, 0.469, 0.8908], ["O", 0.3215, 0.0613, 0.6479], ["O", 0.151, 0.6319, 0.4621], ["O", 0.091, 0.131, 0.636], ["Al", 0.8891, 0.456, 0.9151], ["O", 0.5071, 0.2028, 0.6273], ["Nb", 0.7025, 0.7005, 0.9392]]}, "definitions": "The barrier for holes is the channel's valence edge less the insulator's, and that for electrons is the insulator's conduction edge less the channel's. By our own rule, the glass's valence edge passes over one filled level for every 20 anions, which in oxides usually puts it 0.2 to 0.7 eV under the highest, and with nitrogen can put it further. Its conduction edge passes over up to as many empty levels that are spread over fewer than ten atoms.", "run_times": ["r²SCAN and HSE06 on the channel's crystal in our DFT code (8 atoms): 46 s on 16 vCPUs (Intel Xeon).", "melt, quench and vibrations of the glass with PET-MAD, 6 runs (110 atoms): 2,192 to 2,591 s each on 4 vCPUs (AMD EPYC).", "r²SCAN relaxation of the glass in our DFT code, 6 runs (110 atoms): 240 to 604 s each on 16 vCPUs (AMD EPYC, Intel Xeon).", "levels of the glass in our DFT code, once with HSE06 and twice with dielectric-dependent PBE0, 6 runs (110 atoms): 267 to 481 s each on 16 vCPUs (AMD EPYC, Intel Xeon).", "melt and quench of the insulator on the channel with PET-MAD, 10 runs (239 atoms): 715 to 1,659 s each on 16 vCPUs (AMD EPYC, Intel Xeon).", "r²SCAN relaxation of the stack in our DFT code, 10 runs (239 atoms): 242 to 901 s each on 16 vCPUs (Intel Xeon)."]}